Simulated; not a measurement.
{"subject": "A step of wet etching: the Si–O bond of Si(CH₃)₃–OSiH₃, attacked in water by water, with 3 further water molecules", "context": "The cluster is a free molecule that stands for one site of a low-k organosilicate, with no lattice to hold it. The etchant is met in rinses and every aqueous bath. Clusters and etchants are crossed systematically, so this needn't be a workable etch, and one step's rate isn't a film's etch rate.", "cluster_smiles": "C[Si:1](C)(C)[O:2][SiH3]", "etchant_smiles": "[OH2:3]", "numbered_atoms": "1 is the centre, 2 leaves it, and 3 or an atom like it attacks. Protons on N, O, S and halogens are free to move, so the names are of the starting forms.", "total_charge": 0, "method": {"search": "A learned potential (OrbMol-v2), with a correction for the solvent that we fitted to DFT, searched at random for the complexes, intermediates and saddles, with protons passing directly or by way of the other molecules. It kept only paths on which the named etchant breaks the named bond, though a water may bind the centre too, and which leave the cluster's other bonds whole. So an attack by another of the molecules, on another bond or on a capping group may be faster. Most of that search ran on a quicker network that we taught to copy the potential, which then refined the lowest. All structures are closed shells, so no path by way of radicals, or of the solid's own electrons and holes, was searched.", "structures_and_vibrations": "B3LYP-D4 in PySCF, in a C-PCM continuum of water with SMD's radii (but at least 2 Å for metals), then converged the lowest candidates, followed each saddle downhill to both its ends by relaxations in short steps, and gave the vibrations, by differences of its forces. Its basis is def2-SVP on H to F, and def2-TZVP on heavier atoms without the main groups' f functions, with diffuse functions on N, chalcogens and halogens. Every structure, vibration and energy here is from DFT or beyond. ", "energies": "Final energies are single points by PySCF, in the def2-TZVPD basis with density fitting, in SMD's continuum of water at 25 °C, with SMD18's radii for Br and I and at least 2 Å for each metal. Elements past Kr have def2's scalar-relativistic core potentials, and there is no other relativity, no spin–orbit coupling and no counterpoise correction. The second continuum is C-PCM, with 1.2 times the van der Waals radii (1.32 Å for H, and at least 2.4 Å for metals) and no surface tensions. The values in a vacuum are on the same structures. There most ions with two or more negative charges don't bind their last electrons, which only the basis holds in. CCSD(T) is a composite estimate of its basis limit in a vacuum, with ωB97M-V's solvation energy added: Hartree–Fock in quadruple zeta, MP2's correlation extrapolated from triple and quadruple zeta (both by PySCF), and Psi4's DLPNO-CCSD(T) less its local MP2 in triple zeta, with its normal cut-offs, but for a tight one on pairs and looser ones on triples. The bases are jun-cc-pV(n+d)Z for H, B to F and Al to Cl, cc-pwCVnZ for the d block, and aug-cc-pwCVnZ less its highest diffuse shell for the heavier p block, with core potentials from Cu on. The d block's outer cores and the heavier p block's d shells are correlated, and other cores are frozen. On 14 small reactions of ours, the local approximation was 0.014 eV (0.6% of their mean size) from canonical CCSD(T) on average, and at most 0.04 eV (3%), and bound every complex a little too weakly.", "charges_and_bond_orders": "Charges, Wiberg's bond orders (both in intrinsic atomic orbitals) and frontier levels are ωB97M-V's in SMD. Atoms are numbered by their lines in that point's own structure, and angles are in degrees.", "free_energies": "A free energy adds to each method's energy the zero-point and thermal terms of a rigid rotor and harmonic oscillator, with Grimme's free-rotor entropy for soft modes, at 1 mol/L. Each state is the lowest arrangement that was found for it, with no symmetry number or entropy of conformers, so values are for one bond. Changes of conformer and of hydrogen bonds, the moves of protons away from an intermediate's centre or within the reactants' and products' complexes, and a metal's uptake of water are all taken to be fast.", "barriers_and_rates": "The barrier is the largest rise in free energy along the path, from the separate reactants, their complex, or any intermediate that is reached before that rise's top. B3LYP-D4, with estimated thermal terms, judges which minima off the path are so reached. But where such a minimum seemed deep enough to raise the barrier, and its way in lay within about 30 kJ/mol of that top, ωB97M-V at 25 °C settles it for all methods. Every method's barrier is along the path that is lowest by ωB97M-V, which needn't be its own lowest. Rates are Eyring's, with no tunnelling or recrossing. The continuum is that of pure water at 25 °C at every temperature, which is a rough stand-in for a hot or concentrated bath, and its own entropy is counted in the energy. Bringing molecules together costs a gas's entropy here, so a barrier from the separate reactants probably grows too fast with temperature, by roughly 15 kJ/mol in 100 K, and these rates give no reliable activation energy."}, "known_errors": "These calculations missed their check against measurements, in every method. On 31 measured rates of molecules in water, ωB97M-V's barriers are 13 kJ/mol (17%) off on average, which is over a hundredfold in rate. It orders 49 of 53 clearly different pairs of molecules' rates rightly, but its differences are about as far off as the measured ones are large. Against 19 etch rates of Si, Ge and their compounds, each taken as one site's barrier, it's 27 kJ/mol (30%) off, and orders only 16 of 21 clear pairs rightly, so it doesn't predict selectivities. Its 22 activation energies are 30 kJ/mol (51%) too low on average. No molecule tested an oxidation, fluoride's attack on Si, or any bond of Si or Ge but Si–O, and nothing tested HfO₂, ZrO₂, a low-k film or any III–V compound but AlN. For Si–O bonds, ωB97M-V's barriers are 13 kJ/mol (19%) too high on average for four methylsiloxanes with H₃O⁺ and OH⁻, but 30 (30%) too low against six etch rates of silica. In our own tests, three new searches in place of the one, with an earlier and less thorough way of following them up, moved 102 barriers by 4 kJ/mol (6%) on average, 13 of them by over 10, and by at most 26. Converging and vibrating the structures again in a triple-zeta basis on every atom moved 21 smaller cases' barriers by 1.2 kJ/mol (1.4%) on average, and by at most 4. The forces leave out the grid's response. Adding it, on a finer grid, moved 34 structures' free energies by 0.3 kJ/mol on average (0.4% of a typical barrier), and by at most 3.", "separate_reactants": {"about": "The zero of every level is the cluster alone at 1 mol/L, and the etchant together with its waters at 13.8 mol/L, which is pure water's 55.3 shared among such clusters, each in the continuum.", "cluster": {"centre": "Si2", "centre's_charge": 1.59, "centre's_neighbours": [{"atoms": "Si2–O5", "group": "O(Si), which leaves", "length_ang": 1.673, "bond_order": 0.7, "charge": -1.01, "hydrogen_bonds_accepted": 0}, {"atoms": "Si2–C1", "group": "CH₃", "length_ang": 1.865, "bond_order": 0.82, "charge": -0.92, "angle_from_the_leaving_atom": 108}, {"atoms": "Si2–C3", "group": "CH₃", "length_ang": 1.862, "bond_order": 0.84, "charge": -0.91, "angle_from_the_leaving_atom": 107}, {"atoms": "Si2–C4", "group": "CH₃", "length_ang": 1.865, "bond_order": 0.82, "charge": -0.92, "angle_from_the_leaving_atom": 108}], "highest_filled_eV": -10.222, "lowest_empty_eV": 1.002}, "etchant_with_its_waters": {"molecules": "4 H₂O", "highest_filled_eV": -11.552}}, "mechanism": "direct: no adduct of the new group was found to lie on the path", "lowest_path_found": [{"point": "the reactants' complex", "molecules": "Si₂C₃H₁₂O + 4 H₂O", "free_energy_at_25_C_kJ_per_mol": {"ωB97M-V": 22.3, "PBE0-D3(BJ)": 20.0, "r²SCAN-D4": 20.2, "LC-ωPBE-D3(BJ)": 22.0, "CCSD(T)": 24.3, "ωB97M-V in C-PCM": 26.4}, "energy_without_thermal_terms_by_ωB97M-V_kJ_per_mol": -22.3, "centre": "Si2", "centre's_charge": 1.58, "centre's_neighbours": [{"atoms": "Si2–O5", "group": "O(Si), which leaves", "length_ang": 1.688, "bond_order": 0.68, "charge": -0.99, "hydrogen_bonds_accepted": 1}, {"atoms": "Si2–C1", "group": "CH₃", "length_ang": 1.861, "bond_order": 0.84, "charge": -0.9, "angle_from_the_leaving_atom": 107}, {"atoms": "Si2–C3", "group": "CH₃", "length_ang": 1.864, "bond_order": 0.84, "charge": -0.91, "angle_from_the_leaving_atom": 108}, {"atoms": "Si2–C4", "group": "CH₃", "length_ang": 1.862, "bond_order": 0.83, "charge": -0.91, "angle_from_the_leaving_atom": 107}], "imaginary_modes_counted_as_real_per_cm": ["19i"]}, {"point": "saddle 1", "what": "Between the two ends of its descents, Si2–O10 forms, Si2–O5 breaks, H23 moves from O7 to O5, H25 moves from O8 to O7, H28 moves from O9 to O8 and H30 moves from O10 to O9.", "unstable_mode_per_cm": "77i", "that_mode_mostly_changes": ["Si2–O5"], "free_energy_at_25_C_kJ_per_mol": {"ωB97M-V": 148.7, "PBE0-D3(BJ)": 147.3, "r²SCAN-D4": 139.8, "LC-ωPBE-D3(BJ)": 151.3, "CCSD(T)": 163.6, "ωB97M-V in C-PCM": 162.3}, "energy_without_thermal_terms_by_ωB97M-V_kJ_per_mol": 104.2, "centre": "Si2", "centre's_charge": 1.55, "centre's_neighbours": [{"atoms": "Si2–O5", "group": "O(Si), which leaves", "length_ang": 3.004, "bond_order": 0.06, "charge": -1.12, "hydrogen_bonds_accepted": 1}, {"atoms": "Si2–C1", "group": "CH₃", "length_ang": 1.855, "bond_order": 0.88, "charge": -0.89, "angle_from_the_leaving_atom": 76}, {"atoms": "Si2–C3", "group": "CH₃", "length_ang": 1.856, "bond_order": 0.87, "charge": -0.89, "angle_from_the_leaving_atom": 78}, {"atoms": "Si2–C4", "group": "CH₃", "length_ang": 1.853, "bond_order": 0.88, "charge": -0.89, "angle_from_the_leaving_atom": 90}, {"atoms": "Si2–O10", "group": "OH₂", "length_ang": 1.819, "bond_order": 0.51, "charge": -0.7, "hydrogen_bonds_accepted": 0, "angle_from_the_leaving_atom": 167}], "other_changing_bonds": [{"atoms": "O5–H23", "length_ang": 1.553, "bond_order": 0.19}, {"atoms": "O7–H23", "length_ang": 1.027, "bond_order": 0.67}, {"atoms": "O9–H30", "length_ang": 1.404, "bond_order": 0.26}, {"atoms": "O10–H30", "length_ang": 1.078, "bond_order": 0.56}]}, {"point": "the products' complex", "molecules": "SiC₃H₁₀O + SiH₄O + 3 H₂O", "free_energy_at_25_C_kJ_per_mol": {"ωB97M-V": 32.0, "PBE0-D3(BJ)": 26.8, "r²SCAN-D4": 27.2, "LC-ωPBE-D3(BJ)": 31.2, "CCSD(T)": 35.5, "ωB97M-V in C-PCM": 33.3}, "energy_without_thermal_terms_by_ωB97M-V_kJ_per_mol": -13.2, "centre": "Si2", "centre's_charge": 1.58, "centre's_neighbours": [{"atoms": "Si2–O5", "group": "OH(Si), which leaves", "length_ang": 3.667, "bond_order": 0, "charge": -0.91, "hydrogen_bonds_accepted": 1}, {"atoms": "Si2–C1", "group": "CH₃", "length_ang": 1.867, "bond_order": 0.82, "charge": -0.91}, {"atoms": "Si2–C3", "group": "CH₃", "length_ang": 1.863, "bond_order": 0.84, "charge": -0.9}, {"atoms": "Si2–C4", "group": "CH₃", "length_ang": 1.867, "bond_order": 0.82, "charge": -0.91}, {"atoms": "Si2–O9", "group": "OH", "length_ang": 1.684, "bond_order": 0.72, "charge": -0.89, "hydrogen_bonds_accepted": 1}]}], "barrier": {"at_25_C_kJ_per_mol": {"ωB97M-V": 148.7, "PBE0-D3(BJ)": 147.3, "r²SCAN-D4": 139.8, "LC-ωPBE-D3(BJ)": 151.3, "CCSD(T)": 163.6, "ωB97M-V in C-PCM": 162.3}, "range_over_the_methods_kJ_per_mol": 23.8, "that_range_as_percent_of_ωB97M-V's_barrier": 16, "by_ωB97M-V_it_runs": "from the separate reactants to saddle 1", "its_parts_by_ωB97M-V_kJ_per_mol": {"energy_in_a_vacuum": 169.2, "the_continuum": -65.0, "zero_point_energy": 0.5, "thermal_enthalpy": -0.9, "minus_T_times_entropy": 45.0}, "the_same_rise_by_the_structures'_B3LYP-D4_kJ_per_mol": 150.3}, "rates": [{"celsius": 25, "barrier_by_ωB97M-V_kJ_per_mol": 148.7, "log10_of_the_rate_per_second_in_pure_water": {"ωB97M-V": -13.3, "PBE0-D3(BJ)": -13.0, "r²SCAN-D4": -11.7, "LC-ωPBE-D3(BJ)": -13.7, "CCSD(T)": -15.9, "ωB97M-V in C-PCM": -15.6}}, {"celsius": 80, "barrier_by_ωB97M-V_kJ_per_mol": 157.7, "log10_of_the_rate_per_second_in_pure_water": {"ωB97M-V": -10.5, "PBE0-D3(BJ)": -10.2, "r²SCAN-D4": -9.1, "LC-ωPBE-D3(BJ)": -10.8, "CCSD(T)": -12.6, "ωB97M-V in C-PCM": -12.5}}, {"celsius": 160, "barrier_by_ωB97M-V_kJ_per_mol": 170.8, "log10_of_the_rate_per_second_in_pure_water": {"ωB97M-V": -7.6, "PBE0-D3(BJ)": -7.5, "r²SCAN-D4": -6.6, "LC-ωPBE-D3(BJ)": -7.9, "CCSD(T)": -9.4, "ωB97M-V in C-PCM": -9.3}}], "net_reaction": {"about": "That bond's reaction with the neutral reagent, between separate molecules in the continuum with no explicit water, each at 1 mol/L but for water, which is pure. Against eight measured equilibria, ωB97M-V's net reactions are 28 kJ/mol (109%) too favourable for the four in which HF replaces a borate's OH, and 6 (47%) off on average for the rest.", "smiles": "C[Si](C)(C)O[SiH3] + O >> C[Si](C)(C)O + O[SiH3]", "free_energy_at_25_C_kJ_per_mol": {"ωB97M-V": 7.7, "PBE0-D3(BJ)": 8.8, "r²SCAN-D4": 7.4, "LC-ωPBE-D3(BJ)": 10.3, "CCSD(T)": 9.7, "ωB97M-V in C-PCM": 8.1}, "energy_without_thermal_terms_by_ωB97M-V_kJ_per_mol": 21.9}, "other_saddles_or_held_points": {"about": "These are the structures' own B3LYP-D4 energies, with no thermal terms, above the reactants' complex. None is on the paths above.", "list": [{"between": ["the reactants' complex", "an adduct"], "is_a_saddle": true, "energy_kJ_per_mol": 129.5, "changing_bonds_ang": ["Si–O 1.83", "Si–O 1.95"]}, {"between": ["the products' complex", "an adduct"], "is_a_saddle": true, "energy_kJ_per_mol": 130.6, "changing_bonds_ang": ["Si–O 2.04", "O–H 1.54", "O–H 1.03", "O–H 1.36", "O–H 1.10"]}, {"between": ["the products' complex", "an adduct"], "is_a_saddle": true, "energy_kJ_per_mol": 135.5, "changing_bonds_ang": ["Si–O 2.32", "O–H 1.56", "O–H 1.57", "O–H 1.02", "O–H 1.02"]}]}, "starts_in_the_search": 10096, "series": ["Si–OSiH₃, with OH or CH₃ on the centre, in which what changes is the number of CH₃ groups on the centre", "Si–OSiH₃, with F or CH₃ on the centre, in which what changes is the number of CH₃ groups on the centre", "Si–OSiH₃, with OSiH₃ or CH₃ on the centre, in which what changes is the number of CH₃ groups on the centre", "Si(CH₃)₂R–OSiH₃, in which what changes is the group R on the centre", "Si(CH₃)₃–OSiH₃ with each etchant"], "structures_ang": {"the separate cluster": ["C 0.764 1.252 1.228", "Si 0.421 -0.185 0.090", "C 1.201 -1.754 0.718", "C 0.972 0.202 -1.650", "O -1.230 -0.450 0.065", "Si -2.669 0.259 -0.264", "H 1.847 1.455 1.278", "H 0.409 1.042 2.251", "H 0.264 2.168 0.873", "H 2.298 -1.651 0.758", "H 0.963 -2.605 0.058", "H 0.844 -1.995 1.733", "H 0.472 1.108 -2.032", "H 0.740 -0.631 -2.334", "H 2.061 0.376 -1.682", "H -2.909 1.408 0.646", "H -3.740 -0.747 -0.069", "H -2.708 0.747 -1.667"], "the reactants' complex": ["C -0.058 -1.465 0.652", "Si 1.321 -0.225 0.800", "C 2.958 -1.056 1.125", "C 0.948 1.068 2.086", "O 1.429 0.571 -0.685", "Si 2.606 1.002 -1.757", "O -1.162 1.389 -1.483", "O -2.786 1.402 0.720", "O -2.353 -0.970 -2.318", "O -3.933 -0.970 -0.061", "H 0.139 -2.180 -0.163", "H -1.020 -0.969 0.451", "H -0.158 -2.035 1.591", "H 3.781 -0.323 1.166", "H 3.193 -1.798 0.345", "H 2.928 -1.582 2.094", "H 0.020 1.610 1.843", "H 0.821 0.602 3.077", "H 1.766 1.803 2.155", "H 3.280 -0.203 -2.301", "H 1.955 1.748 -2.858", "H 3.618 1.864 -1.099", "H -1.546 0.565 -1.869", "H -0.250 1.140 -1.229", "H -2.242 1.323 1.517", "H -2.138 1.457 -0.030", "H -2.969 -1.047 -1.548", "H -2.926 -0.904 -3.096", "H -3.547 -0.142 0.322", "H -3.676 -1.675 0.551"], "saddle 1": ["C -1.038 1.006 -1.075", "Si -0.545 0.663 0.680", "C 0.361 -0.872 1.197", "C -0.133 2.163 1.686", "O 2.063 0.948 -0.785", "Si 3.408 1.213 0.035", "O 1.357 -1.275 -1.885", "O -1.083 -2.502 -1.678", "O -3.049 -1.694 -0.039", "O -2.210 0.234 1.274", "H -1.337 0.091 -1.606", "H -0.216 1.479 -1.626", "H -1.900 1.694 -1.064", "H 1.441 -0.785 1.031", "H -0.012 -1.754 0.657", "H 0.183 -1.029 2.275", "H -0.839 2.983 1.476", "H 0.882 2.514 1.448", "H -0.173 1.933 2.763", "H 3.533 0.394 1.289", "H 3.556 2.637 0.492", "H 4.665 0.921 -0.736", "H 1.643 -0.396 -1.437", "H 1.574 -1.164 -2.821", "H -0.213 -2.020 -1.712", "H -0.852 -3.432 -1.535", "H -3.785 -1.437 -0.616", "H -2.314 -1.995 -0.651", "H -2.333 0.078 2.227", "H -2.634 -0.597 0.735"], "the products' complex": ["C -0.293 1.689 -0.452", "Si 0.276 0.264 -1.516", "C 1.876 0.653 -2.386", "C -1.064 -0.211 -2.727", "O -1.384 -1.484 1.247", "Si -2.972 -1.648 0.808", "O 1.856 1.061 2.689", "O 2.828 -0.877 1.037", "O 0.621 -1.059 -0.533", "O -0.730 0.311 3.062", "H -0.516 2.571 -1.076", "H -1.208 1.427 0.103", "H 0.480 1.974 0.279", "H 2.666 0.914 -1.663", "H 2.225 -0.207 -2.980", "H 1.745 1.508 -3.070", "H -0.754 -1.067 -3.349", "H -1.295 0.633 -3.399", "H -1.994 -0.488 -2.205", "H -3.001 -2.628 -0.301", "H -3.790 -2.146 1.943", "H -3.536 -0.353 0.348", "H 0.217 0.589 2.940", "H 1.867 1.895 2.194", "H 2.263 0.396 2.076", "H 3.570 -0.596 0.480", "H -0.092 -1.297 0.110", "H 2.061 -0.975 0.416", "H -0.781 -0.033 3.966", "H -1.144 -0.816 1.960"]}, "run_times": ["search by a learned potential (OrbMol-v2) plus a model of solvation (30 atoms): 905 s on 32 vCPUs (AMD EPYC).", "convergence of saddles, with the descents to their ends, by B3LYP-D4 in C-PCM water, in PySCF, 5 runs (30 atoms): 424 to 1,197 s each on 8 vCPUs (AMD EPYC).", "relaxation of the lowest candidates by B3LYP-D4 in C-PCM water, in PySCF, 2 runs (30 atoms): 370 to 590 s each on 8 vCPUs (AMD EPYC).", "vibrations by B3LYP-D4 in C-PCM water, in PySCF, 4 runs (18 to 30 atoms): 165 to 1,222 s each on 16 vCPUs (AMD EPYC, Intel Xeon).", "search by a learned potential (OrbMol-v2) plus a model of solvation, 3 runs (12 to 18 atoms): 20 to 287 s each on 16 vCPUs (AMD EPYC, Intel Xeon).", "relaxation of the lowest candidates by B3LYP-D4 in C-PCM water, in PySCF, 5 runs (3 to 18 atoms): 17 to 288 s each on 4 vCPUs (AMD EPYC).", "vibrations by B3LYP-D4 in C-PCM water, in PySCF, 4 runs (3 to 15 atoms): 7 to 264 s each on 4 vCPUs (AMD EPYC, Intel Xeon).", "search by a learned potential (OrbMol-v2) plus a model of solvation, 2 runs (3 to 6 atoms): 10 to 18 s each on 4 vCPUs (AMD EPYC).", "def2-TZVPD single points in PySCF, in four functionals in SMD water, and in ωB97M-V also in C-PCM and a vacuum, 8 runs (3 to 30 atoms): 18 to 1,018 s each on 4 vCPUs (AMD EPYC, Intel Xeon)."]}